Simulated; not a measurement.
{"formula": "LaPdP", "space_group": "P-6m2", "property": "electric field gradients and quadrupole couplings", "method": {"name": "r²SCAN", "program": "dft", "known_error": "In our tests on 74 crystals, 83 quadrupole couplings of various elements lay typically 10% from the measured ones, and within 25% four times in five, though small ones can be far off."}, "notes": ["The gradients are for atoms at rest. Vzz is the tensor's principal value of largest size. A coupling is the size of eQVzz/h, for the isotope's tabulated quadrupole moment Q (Stone, IAEA, INDC(NDS)-0833, 2021)."], "caution": "Some of these results are doubtful; see the notes after them.", "values": {"sites": {"La": {"Vzz_1e21_V_per_m2": -3.92, "asymmetry": 0.0, "Vzz_axis": "along c", "isotope": "139La", "quadrupole_coupling_size_MHz": 19.5, "highest_NQR_line_MHz": 4.18}, "Pd": {"Vzz_1e21_V_per_m2": null}, "P": {"Vzz_1e21_V_per_m2": -4.02, "asymmetry": 0.0}}}, "structure": {"cell": {"a": 4.262, "c": 4.039}, "sites": [["La", "1a", 0, 0, 0], ["Pd", "1d", "1/3", "2/3", 0.5], ["P", "1f", "2/3", "1/3", 0.5]], "relaxed_in": "r²SCAN", "starting_structure": "a calculated one from the Alexandria database"}, "ground_state": {"method": "r²SCAN", "program": "dft", "energy_above_hull_meV_per_atom": 13, "magnetic_order": "none"}, "notes_on_the_results": {"notes": ["In 10²¹ V/m², Vzz comes out as +22.9 (asymmetry 0.00) at Pd. That isn't given as a value, since it's what is left of large parts that cancel, on which our codes have disagreed.", "At P, a coarser mesh of k-points may change the gradient by up to a quarter, or by 0.04 × 10²¹ V/m² where it is small.", "The remaining notes are on the crystal's structure and ground state.", "The crystal lies 13 meV per atom above another structure of this formula, one from the Materials Project in space group P6_3/mmc."]}, "run_times": {"this_property": ["r²SCAN single point with electric field gradients (3 atoms, 18,928 k-points): 18 s on 16 vCPUs (AMD EPYC).", "r²SCAN single point with electric field gradients (3 atoms, 7,220 k-points): 24 s on 4 vCPUs (AMD EPYC).", "Together these used 6.4 vCPU-minutes."]}}